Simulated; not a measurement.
{"formula": "Nb4SiTe4", "space_group": "Pbam", "property": "orbital make-up of the electronic states", "method": {"name": "r²SCAN+rVV10, with Löwdin's projections of the states", "program": "our DFT code", "known_error": "In our tests on 61 crystals, our DFT code and VASP agreed within 0.05 eV on a centre and 1 point on a share nine times in ten, but another choice of orbitals often changes a share by 10 to 60% of itself, and typically moves a centre by 0.1 eV, or by 0.3 for an early metal's d and 0.7 for a metal's p."}, "notes": ["Our DFT code projects the states on free atoms' orbitals, made orthogonal by Löwdin's method, and our own script averages over energy, so counts and shares are approximate.", "A shell's centre is the mean energy of the middle 80% of its filled states, over all its element's atoms, and its marks are the means around their 10% and 90% points. Its count includes its share of the bonds, so a formally empty shell has one too.", "Energies are from the Fermi level, and states are counted down to −17 eV. A shell may have gaps between its marks, so its centre is a mean and needn't be a level. Weight in a distant band can pull a mark far out, and the centre too.", "Densities of states are of both spins, and are converged to about 5%, except beside narrow peaks and in dips. Those at the Fermi level are averaged over about 0.1 eV, so beside a steep edge they take in its tail.", "The rest of the states lies in shells that aren't named, such as most elements' outer s, or in no orbital, as between the atoms. Most metals' empty p shells aren't projected on, so their neighbours' counts and shares take in part of that weight.", "These states are calculated without spin–orbit coupling, which would split Te 5p."], "caution": "The crystal's structure or ground state is in some doubt; see the notes after the results.", "structure": {"cell": {"a": 10.635, "b": 18.392, "c": 4.834}, "sites": [["Nb", "4g", 0.0623, 0.1202, 0], ["Nb", "4g", 0.2091, 0.965, 0], ["Nb", "4h", 0.1038, 0.89, 0.5], ["Nb", "4h", 0.1913, 0.0605, 0.5], ["Si", "4e", 0, 0, 0.25], ["Te", "4g", 0.1764, 0.8124, 0], ["Te", "4g", 0.1711, 0.6033, 0], ["Te", "4h", 0.1034, 0.2065, 0.5], ["Te", "4h", 0.1432, 0.4385, 0.5]], "relaxed_in": "r²SCAN+rVV10", "starting_structure": "a calculated one from the Materials Project"}, "values": {"filled_shells": {"Nb 4d": {"electrons_per_atom": 4.3, "centre_eV": -2.31, "lower_mark_eV": null, "upper_mark_eV": -0.5}, "Si 3p": {"electrons_per_atom": 2.7, "centre_eV": null, "lower_mark_eV": null, "upper_mark_eV": -2.4}, "Te 5s": {"electrons_per_atom": 1.8, "centre_eV": -11.1, "lower_mark_eV": -11.7, "upper_mark_eV": -7.2}, "Te 5p": {"electrons_per_atom": 4.2, "centre_eV": -2.65, "lower_mark_eV": -4.4, "upper_mark_eV": -0.7}}, "states_at_the_fermi_level_per_eV_per_atom": 0.13, "mean_states_per_eV_per_atom_in_ranges_from_the_fermi_level": {"−1.5 to 0 eV": 0.78, "−0.3 to 0 eV": 0.28, "0 to 0.3 eV": 0.12, "0 to 1.5 eV": 0.35}, "shares_at_the_fermi_level_percent": {"Te 5p": 52, "Nb 4d": 46, "the rest": 2}, "states_at_the_fermi_level_per_eV_per_atom_of_its_element": {"Nb 4d": 0.13, "Si 3p": 0.003, "Te 5s": 0.001, "Te 5p": 0.15}}, "ground_state": {"method": "r²SCAN+rVV10", "program": "our DFT code", "energy_above_hull_meV_per_atom": 0, "magnetic_order": "none"}, "notes_on_the_results": {"notes": ["Part of Si 3p lies far down, among the s bands, which pull its lower mark down to −7.9 eV, and can pull its centre too, which comes out at −4.25 eV, so neither is given as a value.", "Part of Nb 4d lies far down, among the s bands, which pull its lower mark down to −6.2 eV, so that isn't given as a value.", "Within 1.5 eV of the Fermi level the density of states, per eV and atom and averaged over about 0.1 eV, is highest (1.37) at −0.60 eV. It stays above half of that from −1.13 to −0.33 eV. Within 1.5 eV of the Fermi level it is lowest (0.091) at +0.05 eV.", "The remaining notes are on the crystal's structure and ground state.", "The ground state's bands, in r²SCAN+rVV10, touch or overlap only slightly, and that functional can close a real gap."]}, "run_times": {"this_property": ["Our DFT code, r²SCAN+rVV10 single point with density of states (36 atoms, 96 k-points, 392-point k-mesh for the density of states): 7.1 min on 16 vCPUs (AMD EPYC)."]}}